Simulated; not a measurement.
{"formula": "Ca8Ir2Ag", "space_group": "Cm", "property": "relaxed structure and formation energy", "method": {"name": "r²SCAN", "program": "our DFT code", "known_error": "On alloys and other crystals with few anions or none in our tests, it missed measured formation enthalpies by 0.05 eV per atom and volumes by 1.5% on average. Its competing phases and elements may have used any of our builds. Put on one zero, their energies agreed within 0.13 meV per atom in nine of ten, but about one magnetic run in fifty ended in another state."}, "notes": ["A learned potential took the relaxation's first steps, and DFT finished it. No distortion of lower symmetry was looked for, except any that an order of spins or orbitals brings, so the crystal may be unstable against one.", "The values with spin–orbit coupling rest on a further run, with no atom moved. All the others leave it out. In our tests on six compounds, our DFT code and VASP differed by 0.01 eV per atom on average in the coupling's effect on the formation energy.", "The hull is built from a list of measured and predicted phases of these elements, in the same method. Most of those were relaxed by a learned potential and then loosely by DFT, which in a few left the potential's cell as it was.", "In our tests the cohesive energies of 22 transition metals missed by 0.4 eV per atom on average, and a compound carries its elements' errors in proportion.", "The states at the Fermi level are averaged over about 0.1 eV.", "A label such as Ca1 counts that element's sites, in the structure's order.", "The formation energy is relative to fcc Ca, fcc Ir and fcc Ag.", "Our list of phases has no other structure of this formula, so none was compared."], "structure": {"cell": {"a": 8.924, "b": 13.066, "c": 5.806, "beta": 104.14}, "sites": [["Ca", "2a", 0, 0, 0], ["Ca", "2a", 0.2404, 0, 0.5804], ["Ca", "4b", 0.1169, 0.2593, 0.7861], ["Ca", "4b", 0.316, 0.3636, 0.3691], ["Ca", "4b", 0.4205, 0.137, 0.1983], ["Ir", "4b", 0.1194, 0.1846, 0.2886], ["Ag", "2a", 0.6179, 0, 0.8841]], "relaxed_in": "r²SCAN", "before_relaxation": {"source": "a calculated one from the Alexandria database", "space_group": "Cm", "cell": {"a": 8.974, "b": 13.167, "c": 5.784, "beta": 104.27}, "sites": [["Ca", "2a", 0, 0, 0], ["Ca", "2a", 0.2381, 0, 0.583], ["Ca", "4b", 0.1161, 0.2578, 0.7884], ["Ca", "4b", 0.3151, 0.3643, 0.371], ["Ca", "4b", 0.4195, 0.1362, 0.2015], ["Ir", "4b", 0.1183, 0.1846, 0.2906], ["Ag", "2a", 0.6161, 0, 0.8739]]}}, "values": {"formation_energy_eV_per_atom": -0.256, "energy_above_hull_meV_per_atom": 47, "cohesive_energy_eV_per_atom": 3.33, "band_gap_eV": 0.0, "states_at_fermi_level_per_eV_per_atom": 0.49, "unenhanced_sommerfeld_coefficient_mJ_per_K2_per_mol_of_atoms": 1.16, "density_g_per_cm3": 4.11, "volume_Å3_per_atom": 29.84, "magnetic_order": "none", "formation_energy_with_spin_orbit_eV_per_atom": -0.238, "band_gap_with_spin_orbit_eV": 0.0, "states_at_fermi_level_with_spin_orbit_per_eV_per_atom": 0.5, "dimensions_of_bonding": 3, "is_polar": true, "nearest_neighbours_Å": {"Ca–Ir": 2.89, "Ca–Ag": 3.2}, "neighbours": {"Ca1 and Ca2": "2 Ir at 2.98 to 2.99 Å (107 to 108° apart), 1 Ag at 3.31 to 3.40 Å and 6 Ca at 3.49 to 3.84 Å", "Ca3": "2 Ir at 3.05 and 3.07 Å, 1 Ag at 3.20 Å and 8 Ca at 3.53 to 3.84 Å", "Ca4 and Ca5": "2 Ir at 2.89 to 2.93 Å (110° apart), 7 Ca at 3.33 to 3.69 Å and 1 Ag at 3.35 to 3.43 Å", "Ir": "8 Ca at 2.89 to 3.07 Å [square antiprism]", "Ag": "8 Ca at 3.20 to 3.43 Å"}, "lowest_mixture_of_other_formulas": [{"formula": "Ca3Ir", "space_group": "Pnma", "share_of_atoms": 0.606, "formation_energy_eV_per_atom": -0.327, "structure_is_from": "Alexandria"}, {"formula": "Ca5Ag3", "space_group": "I4/mcm", "share_of_atoms": 0.242, "formation_energy_eV_per_atom": -0.257, "structure_is_from": "the Materials Project"}, {"formula": "Ca4Ir", "space_group": "I4_1/amd", "share_of_atoms": 0.151, "formation_energy_eV_per_atom": -0.276, "structure_is_by_analogy": true}], "energy_above_that_mixture_meV_per_atom": 47}, "notes_on_the_results": {"notes": ["No moments survive from a start with parallel spins."]}, "run_times": {"relaxation_and_ground_state": ["The learned potential PET-MAD, first guess at the structure, which DFT may not use (11 atoms): 10 s on 4 vCPUs (AMD EPYC).", "Our DFT code, r²SCAN single point, 2 runs (11 atoms): 23 s (96 k-points, light settings) and 54 s (30 k-points, spin-polarised) on 4 vCPUs (AMD EPYC).", "Our DFT code, r²SCAN single point, 2 runs (11 atoms): 12 s (96 k-points, spin-polarised, light settings) and 30 s (324 k-points) on 16 vCPUs (AMD EPYC).", "Our DFT code, r²SCAN relaxation (11 atoms, 150 k-points, 5 steps): 31 s on 16 vCPUs (AMD EPYC).", "Our DFT code, r²SCAN single point with band energies (11 atoms, 150 k-points, bands at 219 k-points): 44 s on 16 vCPUs (AMD EPYC).", "Our DFT code, r²SCAN single point with density of states (11 atoms, 75 k-points, 600-point k-mesh for the density of states): 30 s on 16 vCPUs (AMD EPYC).", "Our DFT code, r²SCAN+SOC single point with density of states (11 atoms, 75 k-points, 600-point k-mesh for the density of states): 75 s on 16 vCPUs (AMD EPYC).", "Together these used 65 vCPU-minutes."]}}